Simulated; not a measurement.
{"material": "amorphous Zr₉₅Lu₅ oxide", "family": "amorphous high-κ oxides", "design": {"base": "Zr", "second": "Lu", "second_percent": 5, "third": null, "third_percent": 0, "fourth": null, "fourth_percent": 0, "nitrogen": 0}, "nominal_atomic_percent": {"Lu": 1.68, "O": 66.39, "Zr": 31.93}, "method": "One cell of this glass, which learned potentials quenched from the melt and DFT then relaxed. One cell's values scatter about the glass's. Springs kept the hot anions from pairing. So fast a quench leaves more disorder than a real glass has, and the composition may really crystallise or unmix. VASP then calculated the cells in r²SCAN+rVV10 at one k-point, without spin. A cell counts as relaxed if no force is over 0.15 eV/Å. A learned potential proposes how the ions follow a strain or a field, and directions in which it slides are pinned. That can leave one cell's modulus a fifth too high. The moduli are Voigt's averages, an upper bound. Neighbours are counted within 1.32 times the cation's usual distance to its three nearest anions, and their means are over the cations. The mean bond length averages each kind of bond's median. The formation energy is from the elements' crystals and molecules, whose runs had their own cutoff and k-meshes, with no correction. The electrons' responses are plain r²SCAN's. The spectrum is of independent electrons on a finer mesh, with the empty bands raised by HSE06's shift. Tauc's line is fitted where α is 30,000 to 200,000 per cm, and no gap is given where it ends well below the cells' lowest transitions. The index is at 633 nm, from ε∞ in a finite field, with that spectrum's dispersion.", "check_against_measurements": {"summary": "Against measurements on dense films and bulk glasses of oxides and oxynitrides, this method's mean error, and its root-mean-square error in a change, were: density 1% low and 5% (45 cases); Young's modulus 18% low and 21% (29 cases); index 1% high and 3% (34 cases); dielectric constant κ 3% low and 37% (76 cases); Tauc gap 13% low and 23% (31 cases, and 1 with no value). Over amorphous materials of all sorts, they were 1% high and 2% for 50 bond lengths, and 1% high and 13% for 53 coordination numbers. No formation energy or thermal conductivity was compared.", "properties": {"density": {"bar": "met", "least_change_taken_as_resolved": "12%"}, "Young's modulus": {"bar": "missed, with an error in a change of 21% (23% among films), against a bar of 11% and 64% for predicting no change", "least_change_taken_as_resolved": "26%"}, "refractive index": {"bar": "missed, with an error in a change of 4.1% among films, against a bar of 3.5% and 19% for predicting no change", "least_change_taken_as_resolved": "7%"}, "dielectric constant κ": {"bar": "missed, with an error in a change of 37% (45% among films), against a bar of 15% and 90% for predicting no change", "least_change_taken_as_resolved": "57%"}, "Tauc gap": {"bar": "missed, with an error in a change of 23%, against a bar of 9% and 39% for predicting no change", "least_change_taken_as_resolved": "26%"}, "mean bond length": {"bar": "missed, with an error in a change of 2.7% among films, against a bar of 2% and 22% for predicting no change", "least_change_taken_as_resolved": "4%"}, "mean coordination number": {"bar": "missed, with an error in a change of 13% (15% among films), against a bar of 10% and 69% for predicting no change", "least_change_taken_as_resolved": "17%"}}}, "known_limit": "In the comparison with measurements, five of nine films with much La or Zr had a calculated κ of 1.6 to 1.8 times the measured one, though two of LaLuO₃ had a third too little. So a rise in κ that comes from adding either may not be real.", "atoms_in_the_cell": {"Lu": 2, "O": 67, "Zr": 32}, "density_g_per_cm3": 5.392, "youngs_modulus_gpa": 129.673, "mean_coordination": 6.382, "mean_bond_length_angstrom": 2.137, "formation_energy_ev_per_atom": -3.649, "static_dielectric_constant": 20.769, "refractive_index": 2.122, "tauc_gap_ev": 5.25, "bulk_modulus_gpa": 120.969, "shear_modulus_gpa": 49.069, "electronic_dielectric_constant": 4.351, "hse06_gap_between_levels_at_gamma_ev": 5.093, "failures": [], "structure_from_the_learned_potential": {"cubic_cell_side_angstrom": 11.01, "positions_angstrom": {"Lu": [[3.444, 1.453, 7.723], [8.922, 5.539, 7.915]], "O": [[2.273, 4.89, 6.927], [0.299, 5.319, 5.182], [4.284, 4.849, 5.236], [5.017, 0.868, 9.176], [8.855, 0.032, 3.089], [9.415, 9.101, 9.116], [4.221, 9.719, 8.065], [5.96, 8.274, 2.974], [10.801, 7.727, 3.508], [2.49, 2.373, 9.402], [6.444, 7.231, 0.391], [4.832, 1.997, 2.714], [5.354, 3.936, 10.703], [10.359, 10.891, 6.963], [5.193, 0.715, 6.591], [6.238, 5.498, 6.891], [3.438, 10.753, 1.057], [6.151, 8.595, 6.971], [2.103, 5.192, 3.124], [6.04, 10.789, 3.974], [4.634, 3.387, 8.26], [2.134, 7.43, 5.204], [7.572, 1.243, 8.332], [7.382, 4.811, 0.96], [9.833, 3.536, 7.446], [7.073, 7.106, 8.916], [0.217, 10.712, 4.271], [0.845, 2.632, 5.73], [3.216, 0.246, 3.699], [10.486, 3.462, 3.204], [1.793, 4.974, 10.876], [3.389, 3.345, 1.125], [6.451, 2.932, 5.086], [8.654, 7.98, 1.518], [6.423, 1.737, 0.194], [9.091, 6.478, 10.196], [10.421, 0.891, 9.312], [6.055, 10.372, 1.303], [5.796, 5.096, 2.942], [10.539, 4.655, 0.817], [1.99, 2.602, 3.406], [3.401, 2.321, 5.61], [4.41, 9.056, 4.89], [8.998, 10.359, 0.575], [7.432, 2.603, 2.503], [2.969, 8.491, 2.366], [3.935, 8.708, 10.478], [1.125, 1.958, 1.049], [9.89, 7.056, 6.589], [0.484, 10.041, 1.484], [3.724, 7.227, 7.39], [8.755, 8.854, 4.388], [6.481, 9.541, 9.619], [4.654, 5.909, 9.354], [8.575, 4.938, 5.616], [1.205, 8.567, 7.289], [7.604, 10.428, 6.134], [0.879, 8.067, 9.87], [8.723, 5.595, 3.019], [2.312, 10.952, 6.543], [0.099, 5.76, 8.534], [9.292, 1.967, 0.813], [1.031, 7.232, 1.196], [1.327, 10.516, 10.125], [9.147, 1.754, 5.584], [7.197, 6.903, 4.61], [7.576, 4.122, 9.081]], "Zr": [[6.302, 2.533, 9.338], [2.345, 4.088, 5.0], [3.304, 3.923, 10.113], [9.833, 9.332, 2.44], [5.081, 7.913, 8.794], [7.708, 0.737, 1.542], [4.943, 10.489, 10.658], [9.013, 3.83, 1.858], [4.574, 9.732, 2.831], [0.17, 9.754, 8.593], [10.066, 3.558, 5.259], [5.196, 1.497, 4.742], [10.8, 0.633, 0.234], [1.707, 7.19, 3.243], [8.159, 8.357, 10.451], [9.329, 6.783, 4.672], [7.063, 6.701, 2.274], [9.459, 1.631, 7.735], [1.97, 8.931, 0.377], [6.324, 10.558, 7.702], [2.962, 1.49, 2.002], [1.646, 0.919, 4.925], [0.134, 6.262, 10.503], [3.115, 8.98, 6.432], [4.314, 5.232, 7.268], [5.735, 3.486, 1.685], [6.447, 4.903, 5.014], [6.574, 8.896, 5.008], [1.216, 3.953, 1.726], [6.633, 5.574, 10.193], [0.902, 6.548, 6.824], [9.369, 10.794, 5.157]]}}, "structure_relaxed_by_dft": {"cubic_cell_side_angstrom": 11.016, "positions_angstrom": {"Lu": [[3.463, 1.423, 7.728], [8.906, 5.556, 7.908]], "O": [[2.282, 4.903, 6.933], [0.303, 5.319, 5.196], [4.291, 4.829, 5.228], [5.065, 0.867, 9.177], [8.881, 0.048, 3.106], [9.401, 9.136, 9.12], [4.225, 9.745, 8.107], [5.954, 8.28, 2.968], [10.805, 7.717, 3.499], [2.523, 2.347, 9.437], [6.437, 7.241, 0.39], [4.838, 1.983, 2.696], [5.355, 3.963, 10.705], [10.382, 10.909, 6.971], [5.205, 0.683, 6.566], [6.25, 5.506, 6.88], [3.427, 10.752, 1.04], [6.128, 8.611, 6.967], [2.095, 5.186, 3.134], [6.075, 10.813, 3.931], [4.646, 3.383, 8.261], [2.133, 7.462, 5.207], [7.587, 1.257, 8.327], [7.39, 4.813, 0.96], [9.849, 3.557, 7.435], [7.084, 7.11, 8.911], [0.23, 10.69, 4.272], [0.846, 2.635, 5.719], [3.219, 0.253, 3.687], [10.5, 3.467, 3.206], [1.779, 4.959, 10.871], [3.393, 3.35, 1.119], [6.446, 2.931, 5.108], [8.653, 7.97, 1.543], [6.463, 1.798, 0.217], [9.08, 6.499, 10.222], [10.397, 0.883, 9.338], [6.04, 10.383, 1.272], [5.793, 5.105, 2.941], [10.529, 4.65, 0.815], [1.999, 2.605, 3.403], [3.397, 2.307, 5.608], [4.421, 9.094, 4.881], [8.982, 10.351, 0.605], [7.425, 2.615, 2.536], [2.973, 8.498, 2.366], [3.92, 8.683, 10.476], [1.113, 1.958, 1.057], [9.905, 7.085, 6.575], [0.481, 10.04, 1.489], [3.754, 7.227, 7.372], [8.771, 8.872, 4.378], [6.488, 9.538, 9.628], [4.654, 5.907, 9.341], [8.58, 4.951, 5.626], [1.243, 8.554, 7.338], [7.618, 10.423, 6.131], [0.831, 8.084, 9.906], [8.699, 5.569, 3.051], [2.314, 10.944, 6.535], [0.084, 5.78, 8.539], [9.289, 1.948, 0.858], [1.044, 7.21, 1.208], [1.326, 10.524, 10.134], [9.161, 1.76, 5.591], [7.204, 6.926, 4.607], [7.589, 4.13, 9.093]], "Zr": [[6.321, 2.543, 9.359], [2.349, 4.083, 4.999], [3.308, 3.934, 10.108], [9.835, 9.335, 2.456], [5.097, 7.907, 8.789], [7.686, 0.732, 1.597], [4.913, 10.468, 10.632], [9.01, 3.82, 1.865], [4.575, 9.742, 2.812], [0.17, 9.761, 8.602], [10.071, 3.566, 5.259], [5.199, 1.495, 4.731], [10.787, 0.629, 0.251], [1.716, 7.19, 3.238], [8.167, 8.386, 10.475], [9.338, 6.799, 4.665], [7.063, 6.709, 2.273], [9.481, 1.649, 7.745], [1.964, 8.939, 0.382], [6.345, 10.568, 7.711], [2.956, 1.491, 1.987], [1.648, 0.915, 4.92], [0.121, 6.254, 10.519], [3.128, 8.982, 6.436], [4.327, 5.221, 7.263], [5.732, 3.491, 1.677], [6.466, 4.905, 5.0], [6.569, 8.911, 5.0], [1.208, 3.946, 1.727], [6.645, 5.588, 10.203], [0.905, 6.554, 6.833], [9.382, 10.799, 5.166]]}}, "run_times": ["melt and quench on the learned potential PET-MAD-S 1.6 (with VASP's single points, to correct its pressure), 6 runs (99 to 101 atoms): 3,101 to 10,589 s each on 4 vCPUs (AMD EPYC, Intel Xeon).", "r²SCAN+rVV10 relaxation in VASP, 6 runs (99 to 101 atoms): 730 to 2,190 s each on 16 vCPUs (AMD EPYC, Intel Xeon).", "r²SCAN response to a field in VASP, 4 runs (101 atoms): 1,786 to 3,757 s each on 16 vCPUs (AMD EPYC, Intel Xeon).", "r²SCAN+rVV10 force constants in VASP, 4 runs (101 atoms): 625 to 1,083 s each on 16 vCPUs (AMD EPYC, Intel Xeon).", "r²SCAN+rVV10 elastic constants in VASP, 6 runs (99 to 101 atoms): 938 to 2,087 s each on 16 vCPUs (AMD EPYC, Intel Xeon).", "HSE06 levels in VASP, 4 runs (101 atoms): 152 to 342 s each on 16 vCPUs (AMD EPYC).", "r²SCAN optical spectrum in VASP, 4 runs (101 atoms): 437 to 1,288 s each on 16 vCPUs (AMD EPYC, Intel Xeon)."]}